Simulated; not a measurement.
{"formula": "WMo3Te4S4", "space_group": "P-6m2", "property": "band gap", "method": {"name": "HSE06, without phonons or spin–orbit coupling, but for the values that name the coupling", "program": "dft", "known_error": "In our tests HSE06 closed several narrow gaps, of up to 0.3 eV, and an optical one of 0.75 eV. A zero can also be false where the real crystal has a lower symmetry."}, "notes": ["The calculation keeps the crystal's symmetry, so it could miss a gap that needs orbitals or charges to order, or atoms to pair."], "caution": "The crystal's structure or ground state is in some doubt; see the notes after the results.", "structure": {"cell": {"a": 3.338, "c": 26.747}, "sites": [["W", "1a", 0, 0, 0], ["Mo", "1b", 0, 0, 0.5], ["Mo", "2h", "1/3", "2/3", 0.2507], ["Te", "2g", 0, 0, 0.1806], ["Te", "2g", 0, 0, 0.3208], ["S", "2h", "1/3", "2/3", 0.0564], ["S", "2h", "1/3", "2/3", 0.4437]], "relaxed_in": "r²SCAN+rVV10", "starting_structure": "a calculated one from the Alexandria database"}, "values": {"band_gap_eV": 0.0, "band_gap_with_spin_orbit_eV": 0.0}, "ground_state": {"method": "r²SCAN+rVV10", "program": "dft", "energy_above_hull_meV_per_atom": 87, "band_gap_eV": 0.0, "band_gap_with_spin_orbit_eV": 0.0, "magnetic_order": "none"}, "notes_on_the_results": {"notes": ["The valence and conduction bands overlap, by at least 0.10 eV.", "When HSE06 is made self-consistent with spin–orbit coupling, any gap is still under 0.05 eV.", "The remaining notes are on the crystal's structure and ground state.", "The ground state's bands, in r²SCAN+rVV10, touch or overlap only slightly, and that functional can close a real gap.", "Spin–orbit coupling takes the ground state's density of states at the Fermi level from 0.10 to 0.12 per eV per atom."]}, "run_times": {"this_property": ["HSE06 single point with band energies (12 atoms, 64 k-points, bands at 4 k-points): 44 s on 16 vCPUs (AMD EPYC).", "HSE06 single point (12 atoms, 64 k-points): 22 s on 16 vCPUs (AMD EPYC).", "HSE06+SOC single point with band energies (12 atoms, 64 k-points, bands at 2 k-points): 2.6 min on 32 vCPUs (AMD EPYC).", "Together these used 1.7 vCPU-hours."]}}